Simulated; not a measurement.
{"formula": "Tl3Sc3PaS8", "space_group": "R-3m", "property": "orbital make-up of the electronic states", "method": {"name": "r²SCAN+rVV10, with Löwdin's projections of the states", "program": "our DFT code", "known_error": "In our tests on 61 crystals, our DFT code and VASP agreed within 0.05 eV on a centre and 1 point on a share nine times in ten, but another choice of orbitals often changes a share by 10 to 60% of itself, and typically moves a centre by 0.1 eV, or by 0.3 for an early metal's d and 0.7 for a metal's p."}, "notes": ["Our DFT code projects the states on free atoms' orbitals, made orthogonal by Löwdin's method, and our own script averages over energy, so counts and shares are approximate.", "A shell's centre is the mean energy of the middle 80% of its filled states, over all its element's atoms, and its marks are the means around their 10% and 90% points. Its count includes its share of the bonds, so a formally empty shell has one too.", "Energies are from the valence-band top, and states are counted down to −12 eV, or −17 for Tl 6s, Tl 6p, Sc 3d, Pa 6d and S 3p. A shell may have gaps between its marks, so its centre is a mean and needn't be a level. Weight in a distant band can pull a mark far out, and the centre too.", "In reality the 5f states of Pa are much changed by spin–orbit coupling and by correlation, which are left out, so their figures are only a rough guide.", "The shares of the highest filled and the lowest empty state are means over any states that are degenerate with them. Those within 0.3 eV can differ, since a flatter band nearby can outweigh that state.", "The rest of the states lies in shells that aren't named, such as most elements' outer s, or in no orbital, as between the atoms. Most metals' empty p shells aren't projected on, so their neighbours' counts and shares take in part of that weight.", "The d shells of Sc and Pa are wide enough to take in part of the neighbours' states, so their weight in the filled states can be too high.", "These states are calculated without spin–orbit coupling, which would split Tl 6p, and could mix or swap the make-up of the band edges.", "The remaining notes are on the crystal's structure and ground state.", "Few compounds of Pa have been made, so a missing competing phase is likelier than usual.", "A partly filled 5f shell has several states in r²SCAN, and a calculation can end in one that is up to 0.1 eV per atom above the lowest, with another gap and another ranking of the magnetic orders.", "r²SCAN puts the filled 5f levels of protactinium too high and the empty ones too low, so the real gap may be much wider than r²SCAN's.", "The ground state's band edges weren't searched for again with spin–orbit coupling, so its gap with that may be too wide. The ground state's two gaps alone don't show whether spin–orbit coupling has inverted the bands.", "With spin–orbit coupling a gap in r²SCAN+rVV10 is usually too narrow, unless the bands are inverted, so it needn't be nearer the real one than the gap without.", "r²SCAN+rVV10 can choose the wrong magnetic order, or give one to a crystal that really has none."], "caution": "The crystal's structure or ground state is in some doubt; see the notes after the results.", "values": {"filled_shells": {"Tl 6s": {"electrons_per_atom": 1.9, "centre_eV": -5.71, "lower_mark_eV": -7.5, "upper_mark_eV": -2.6}, "Tl 6p": {"electrons_per_atom": 0.9, "centre_eV": null, "lower_mark_eV": null, "upper_mark_eV": -3.2}, "Sc 3d": {"electrons_per_atom": 1.6, "centre_eV": null, "lower_mark_eV": null, "upper_mark_eV": -2.8}, "Pa 6d": {"electrons_per_atom": 2.5, "centre_eV": null, "lower_mark_eV": null, "upper_mark_eV": -3.2}, "Pa 5f": {"electrons_per_atom": 1.8, "centre_eV": -1.46, "lower_mark_eV": -4.0, "upper_mark_eV": 0.0}, "S 3p": {"electrons_per_atom": 4.7, "centre_eV": -3.77, "lower_mark_eV": -5.4, "upper_mark_eV": -2.5}}, "shares_within_0.3_eV_of_the_valence_band_top_percent": {"Pa 5f": 87, "Sc 3d": 4, "Tl 6p": 4, "S 3p": 2, "Tl 6s": 1, "the rest": 1}, "shares_within_0.3_eV_of_the_conduction_band_bottom_percent": {"Sc 3d": 45, "Pa 5f": 21, "Tl 6p": 14, "S 3p": 7, "Pa 6d": 7, "the rest": 6}, "shares_of_the_highest_filled_state_percent": {"Pa 5f": 93, "Sc 3d": 4, "S 3p": 2, "Tl 6p": 1, "the rest": 1}, "shares_of_the_lowest_empty_state_percent": {"Tl 6p": 43, "Pa 5f": 31, "S 3p": 13, "Sc 3d": 6, "the rest": 8}}, "structure": {"cell": {"a": 7.637, "c": 22.379}, "sites": [["Tl", "9d", 0.5, 0, 0.5], ["Sc", "9e", 0.5, 0, 0], ["Pa", "3a", 0, 0, 0], ["S", "6c", 0, 0, 0.2709], ["S", "18h", 0.1602, 0.8398, 0.602]], "relaxed_in": "r²SCAN+rVV10", "starting_structure": "a calculated one from the Alexandria database"}, "ground_state": {"method": "r²SCAN+rVV10", "program": "our DFT code", "energy_above_hull_meV_per_atom": 38, "magnetic_order": "antiferromagnetic", "kind_of_order_is_decided_in_this_method": false}, "notes_on_the_results": {"notes": ["Part of Tl 6p lies far down, among the s bands, which pull its lower mark down to −13.6 eV, and can pull its centre too, which comes out at −6.20 eV, so neither is given as a value.", "Part of Sc 3d lies far down, among the s bands, which pull its lower mark down to −10.5 eV, and can pull its centre too, which comes out at −4.19 eV, so neither is given as a value.", "Part of Pa 6d lies far down, among the s bands, which pull its lower mark down to −13.8 eV, and can pull its centre too, which comes out at −6.15 eV, so neither is given as a value.", "The remaining notes are on the crystal's structure and ground state.", "The ground state's moments on protactinium are the spins alone, without the orbital moments that spin–orbit coupling brings. The real moments on protactinium, and their order, may be quite different, or they may vanish.", "The magnetic order is undecided, since the states that were compared may fill their orbitals differently."]}, "run_times": {"this_property": ["Our DFT code, r²SCAN+rVV10 single point with density of states (30 atoms, 48 k-points, 280-point k-mesh for the density of states, spin-polarised): 5.8 min on 16 vCPUs (Intel Xeon)."]}}